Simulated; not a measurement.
{"title": "A matched pair for the selective deposition of HfO₂: Hf(NMe₂)₄, with Hthd as the inhibitor, on Cu(111) and on SiO₂", "precursor": "Hf(NMe₂)₄ [tetrakis(dimethylamido)hafnium]", "inhibitor": "Hthd [2,2,6,6-tetramethyl-3,5-heptanedione (enol)]", "co-reactant": "H₂O [water]", "series": ["Selective deposition: Hf(NMe₂)₄ [tetrakis(dimethylamido)hafnium], after each inhibitor, on two surfaces. The first is bare Cu(111), and the second is amorphous SiO₂ with 4.1 OH per nm²"], "method": "Plane-wave PAW DFT, on periodic slabs. Learned potentials quenched any glass and proposed the poses and paths, and r²SCAN+rVV10 refined the lowest, so it gives the structures, bond lengths and charges. The other functionals' energies are single points on those structures, with hybrids only where the slab has a gap. A lower pose or path may exist, and only a few sorts of first reaction were searched. On a layer those were up to three sorts at what is left of the surface, and one attack on the inhibitor.", "known_errors": "Such calculations failed our test of whether they predict a measured selectivity. A kinetic rule, which we fixed beforehand, turned their energies into a call of growth on one surface, on the other, or with no selectivity. It was right for 22 of 50 published cases (44%), where always saying “no selectivity” is right for 25. Of the 25 selective cases it got 6 and had 3 backwards, and it called 9 of the other 25 selective. Where all the functionals agreed it was right for 19 of 38. On 24 further cases it got 11, as does that same guess. This tests the slabs, the energies and that rule together, and says nothing of any one energy's accuracy. The simpler comparisons of rates that are given here weren't tested themselves, and neither they nor the methods' agreement should be read as a forecast of whether or where a film grows. Each surface is one small, ideal patch, which is taken to stay as it is. A rate is that of the most reactive site that was found, however scarce, so a face with few such sites can seem as reactive as one with many. Steps, grain boundaries, dirt, later reactions, the precursor's decomposition in the gas and the growth of nuclei are left out, so a ratio of first steps' rates isn't a film's selectivity. This method's transition states missed our check against measurements: r²SCAN+rVV10 put 18 of 19, mostly of small molecules on silicon and metals, lower against the gas than experiments do, and was off by 0.38 eV on average (76% of their mean size, or 3.7 decades in a rate at 250 °C), and rev-vdW-DF2 by 0.30 eV (59%). A second check judged r²SCAN+rVV10's mean errors by pass marks that we fixed beforehand. Its measurements are mostly of small molecules, and its desorptions mostly of weakly bound ones, near 200 K. The 55 free-energy barriers to desorption from metals were 22% off, mostly too high, which passes, but is no better than guessing one value for all (rev-vdW-DF2 was 30% off, mostly too low, and misses). Without Au and Ag r²SCAN+rVV10's error is 32%, which would miss. The 31 on bare oxides and graphite were 18% off, which passes (rev-vdW-DF2 was 29% off, and misses). The 20 prefactors of desorption were 1.5 decades off, mostly too high, which only just passes, but is no better than guessing one value for all. The 16 free-energy barriers to a first reaction on metals were 26% off, mostly too low, which misses (rev-vdW-DF2 was 26% off, mostly too low, and misses). The 14 free-energy barriers to a layer's decomposition on metals were 51% off, mostly too high, which misses, and is no better than guessing one value for all (rev-vdW-DF2 was 50% off, and misses). The worst was four times too high, in a perfect layer that left its fragments no free site, and 3 more layers gave no value. The 10 chances that a precursor reacts at a collision were 4.2 decades off, too high in 8, which misses, and is no better than guessing one value for all (rev-vdW-DF2 was 4.0 decades off, too high in 8, and misses). About half of those references are our estimates from the dose that saturates a face, whereas the calculation is for its best site. The 12 chances that H₂ or CH₄ reacts at a collision with a metal were 1.6 decades off, too high in 12, which passes (rev-vdW-DF2 was 1.0 decades off, too high in 10, and passes). The 43 full layers' densities were 27% off, which misses. On metals the outcome was right for 42 of 43 molecules that react on heating, and 18 of 27 that leave whole, which misses. Another 5 of its slowest cases hadn't ended. No rate was checked for a precursor of Mo, Ru or Hf, on a native oxide, or for any precursor on a layer. The SiO₂ slab isn't in its lowest form. The values here count from the slab as it was prepared, unless they say otherwise.", "definitions": "Energies are electronic ones, in eV, with no zero-point term. A binding energy, a top and a reaction energy count from the surface and the molecule apart, and are negative where they lie lower. A reaction's top is its highest saddle, or what stands in for one, and its products may lie higher still. Its barrier is that top above the whole molecule's bound state, as it's given. No barrier was searched between that state and the gas or a path's start, so the desorption barrier is taken as the binding's size. A reaction's values are those of the site where its path was followed, and its product may lie lower at another. A table of the fastest reaction's rates takes each method's own fastest at each temperature. But on a layer each reaction's way in from the gas was followed too, and gives the top where it's the harder step. A layer's loss counts from the intact layer, with any co-reactant apart. It's that of one of the better-held molecules, so a weaker one may go sooner, and the last ones later. A method that has no value for it is given r²SCAN+rVV10's in the fates. Those and the uptakes are a freshly dosed layer's, before any co-reactant. A star marks what is bound to the surface, and ·H a molecule or ligand that has taken up a hydrogen.", "rates": {"about": "Rates are by transition-state theory, from each named method's energies on r²SCAN+rVV10's structures, with a value for each temperature. The spread is the range of the methods' logarithms. rev-vdW-DF2 and optB88-vdW are close kin, so their agreement shows little. Gases are ideal, with their translation, rigid rotation, symmetry number and spin. Calculated vibrations are r²SCAN+rVV10's harmonic ones, of the whole molecule and of the surface's light atoms that it engages. A small imaginary one counts as real, and any under 50 cm⁻¹ is raised to that. Estimated vibrations come from a rule of ours, which turns a gas's rigid motions into soft vibrations and is fitted to calculated ones, so their prefactors are only typical ones. On 919 calculated states, most of them outside that fit, it misses the free energy's thermal part by 12% on average (about 13-fold in a rate at 280 °C), and by far more with bulky ligands, so it's shifted to match a like calculated state where there is one. For a bulky precursor that is bonded or reacting on an insulator's layer, that shift instead comes from fits of ours to how tightly its structure is held, made on about 4,000 calculated states. With each face left out in turn, they miss those states' thermal part by 5% on average (about threefold in a rate at 250 °C). They're less sure in the most crowded states, and at a top that is no saddle. On a conductor's layer the same fits are used, and are less sure, since they were made on insulators. They're corrected there by half of their mean miss on the clean face, for that precursor or else for others. Every site is taken to cover 0.2 nm², to match the calculated one, to ignore its neighbours and to trap each molecule that strikes it while it's empty. Desorption follows from that by detailed balance. “At once” marks a constant over kT/h, about 10¹³ s⁻¹, where this theory fails and no spread is given. A reaction's rate is how fast an unreacted site is converted for good, if that were its only reaction. A product can fall back until its by-product leaves, or until a further step uses it up, which is assumed to take a second. Only the time that a site spends unreacted is counted, so a rate can exceed that step's. A reaction with no barrier, whose product lies below the bound molecule, is taken straight from the gas, with no wait as that molecule, so its rate is an upper limit. A layer's group that leaves as a molecule counts as lost only once it's in the gas. An H atom that splits off an arriving molecule on a metal is assumed not to return. The rate includes the wait for a molecule, so it can't exceed the collisions, and methods that all reach that limit may still differ on the barrier. Tunnelling, other conformers and a weakly bound molecule's free gliding are left out, so the spread isn't the whole error. These are single steps on an ideal face, and not rates of growth.", "celsius": [150, 250, 350], "pressures_Pa": {"precursor": 10, "inhibitor": 100, "co-reactant": 100}}, "surfaces": {"Cu(111)": {"is": "bare Cu(111)", "work_function_eV": {"r²SCAN+rVV10": 4.94}}, "SiO₂": {"is": "amorphous SiO₂ with 4.1 OH per nm²", "note": "This is one patch of 1.5 nm² of one glass, whose sites differ from each other and from other patches'. It has strained small rings, and hollows about 5 Å deep.", "slab's_band_edges_from_the_vacuum_eV": {"r²SCAN+rVV10": {"highest_filled": -8.15, "lowest_empty": -1.93}, "HSE06-D3(BJ)": {"highest_filled": -9.09, "lowest_empty": -1.75}}}}, "precursor_on_the_clean_surfaces": {"Cu(111)": "It isn't given here.", "SiO₂": "It isn't given here."}, "inhibitor_on_the_clean_surfaces": {"Cu(111)": {"cell": "1.48 nm², 108 atoms before the gas, 3×3 k-points and 540 eV", "whole_molecule": {"held_by": "no bond or hydrogen bond, going by distances", "shortest_distances_Å": {"its O to the face's Cu": 2.36}, "bader_charge_of_the_bound_molecule_e": -0.08, "binding_energy_eV": {"r²SCAN+rVV10": -1.01, "rev-vdW-DF2": -0.69, "optB88-vdW": -0.93, "spread": "0.32 eV (32%)"}, "vibrations": "calculated", "desorption": {"log10_prefactor_per_second_at_250_C": 17.1, "log10_rate_constant_per_second": {"r²SCAN+rVV10": [5.8, 8.0, 9.5], "rev-vdW-DF2": [9.6, 11.1, 12.0], "optB88-vdW": [6.7, 8.7, 10.1], "spread": [3.8, 3.1, 2.5]}}}, "fastest_reaction_by_r²SCAN+rVV10_at_250_C": {"equation": "Hthd → thd* + H*, by O–H scission", "doubts": ["Some of these results are doubtful; see the notes after them."], "sort": "scission of its O–H bond", "lengths_at_its_top_Å": {"O–H, parting": 1.37}, "bader_charge_of_the_gas's_atoms_at_its_end_e": -1.08, "reaction_energy_eV": {"r²SCAN+rVV10": -1.32, "rev-vdW-DF2": -0.55, "optB88-vdW": -0.76, "spread": "0.77 eV (58%)"}, "vibrations": "calculated", "log10_prefactor_per_second_at_250_C": 13.2, "notes_on_the_results": {"doubts": ["By r²SCAN+rVV10 at 250 °C its H could return within a second, so its rate holds only if that H is carried off."]}}, "other_reactions": [{"equation": "Hthd → C₁₁H₁₉O₂* + H*, by C–H scission", "r²SCAN+rVV10": {"reaction_energy_eV": -0.39}}]}, "SiO₂": {"cell": "1.45 nm², 101 atoms before the gas, 1×1 k-points and 540 eV", "whole_molecule": {"held_by": "1 hydrogen bond between its O and the face's H", "shortest_distances_Å": {"its O to the face's H": 1.71}, "bader_charge_of_the_bound_molecule_e": 0.04, "binding_energy_eV": {"r²SCAN+rVV10": -1.26, "rev-vdW-DF2": -1.15, "optB88-vdW": -1.53, "HSE06-D3(BJ)": -1.34, "ωB97M-V": -1.33, "spread": "0.38 eV (30%)"}, "vibrations": "calculated", "desorption": {"log10_prefactor_per_second_at_250_C": 18.5, "log10_rate_constant_per_second": {"r²SCAN+rVV10": [4.9, 7.5, 9.3], "rev-vdW-DF2": [6.2, 8.6, 10.2], "optB88-vdW": [1.7, 5.0, 7.1], "HSE06-D3(BJ)": [3.9, 6.7, 8.6], "ωB97M-V": [4.2, 6.9, 8.8], "spread": [4.5, 3.6, 3.1]}}}, "fastest_reaction_by_r²SCAN+rVV10_at_250_C": {"equation": "OH* + Hthd → thd* + H₂O", "sort": "condensation of its O–H with the face's O–H group", "lengths_at_its_top_Å": {"O–H, parting": 1.55, "Si–O, parting": 2.01, "H–O, forming": 1.0, "Si–O, forming": 1.68}, "reaction_energy_with_the_by_product_in_the_gas_eV": {"r²SCAN+rVV10": -0.17, "rev-vdW-DF2": -0.11, "optB88-vdW": -0.48, "HSE06-D3(BJ)": -0.32, "ωB97M-V": -0.36, "spread": "0.37 eV (218%)"}, "the_same_with_the_product_settled_to_a_lower_form_which_the_rates_do_not_use_eV": {"r²SCAN+rVV10": -0.32, "rev-vdW-DF2": -0.19, "optB88-vdW": -0.5, "HSE06-D3(BJ)": -0.35, "ωB97M-V": -0.47, "spread": "0.31 eV (97%)"}, "desorption_barrier_of_the_by_product_eV": {"r²SCAN+rVV10": 0.44, "rev-vdW-DF2": 0.34, "optB88-vdW": 0.41, "HSE06-D3(BJ)": 0.35, "ωB97M-V": 0.4, "spread": "0.10 eV (23%)"}, "vibrations": "calculated", "log10_prefactor_per_second_at_250_C": 12.0}, "other_reactions": [{"equation": "Hthd → thd* + H*, by O–H scission, opening one of the face's Si–O bonds", "doubts": ["Some of these results are doubtful; see the notes after them."], "r²SCAN+rVV10": {"reaction_energy_eV": -0.61}, "notes_on_the_results": {"doubts": ["At 250 °C its product mostly falls back.", "Its reaction energy is that of a lower form of the product, to which no way was calculated."]}}]}}, "inhibitor_layers": {"Cu(111)": {"form": "a layer of C₁₁H₁₉O₂ from Hthd, held by O–Cu bonds (Hthd → C₁₁H₁₉O₂* + ½ H₂)", "molecules_in_the_cell": 2, "molecules_per_nm2": 1.3, "height_Å": 5.8, "bonds_to_the_face": {"O–Cu": {"for_each_molecule": 4.0, "mean_Å": 2.15}}, "share_of_the_face_hidden_from_above": 0.73, "widest_opening_from_above_Å": 2.8, "widest_opening_with_one_missing_Å": 7.9, "energy_of_adding_the_first_eV": {"r²SCAN+rVV10": -1.0, "rev-vdW-DF2": -0.41, "optB88-vdW": -0.68, "spread": "0.59 eV (59%)"}, "loss_by_H₂O": {"equation": "C₁₁H₁₉O₂* + H₂O → Hthd + OH*", "doubts": ["Some of these results are doubtful; see the notes after them."], "note": "In r²SCAN+rVV10 its top is crossed far faster than this, and the rate is set by the escape of what leaves.", "reaction_energy_with_the_by_product_adsorbed_eV": {"r²SCAN+rVV10": -0.29, "rev-vdW-DF2": -0.37, "optB88-vdW": -0.41, "spread": "0.12 eV (41%)"}, "reaction_energy_with_the_by_product_in_the_gas_eV": {"r²SCAN+rVV10": 0.67, "rev-vdW-DF2": 0.37, "optB88-vdW": 0.68, "spread": "0.31 eV (46%)"}, "vibrations": "calculated", "log10_rate_per_molecule_per_second": {"r²SCAN+rVV10": [-1.3, 0.2, 1.2], "rev-vdW-DF2": [2.3, 3.1, 3.6], "optB88-vdW": [-1.4, 0.1, 1.1], "spread": [3.7, 3.0, 2.5]}, "notes_on_the_results": {"doubts": ["This is of H₂O's binding. The face has rearranged under the bound molecule, in that 3 of its Cu–O bonds parted. The binding includes that, and no barrier to it was searched for."]}}}, "SiO₂": {"form": "a layer of C₁₁H₁₉O₂ from Hthd, held by O–Si bonds, in place of some of the face's OH (Hthd + OH* → C₁₁H₁₉O₂* + H₂O)", "doubts": ["Some of these results are doubtful; see the notes after them."], "molecules_in_the_cell": 2, "molecules_per_nm2": 1.4, "height_Å": 4.9, "bonds_to_the_face": {"O–Si": {"for_each_molecule": 1.5, "mean_Å": 1.77}}, "hydrogen_bonds": {"the face's O–H to its O": {"for_each_molecule": 0.5, "mean_Å": 1.92}}, "share_of_the_face_hidden_from_above": 0.73, "widest_opening_from_above_Å": 3.4, "widest_opening_with_one_missing_Å": 6.9, "face's_protons_left_in_the_cell": {"O–H": 4}, "energy_of_adding_the_first_eV": {"r²SCAN+rVV10": -0.32, "rev-vdW-DF2": -0.19, "optB88-vdW": -0.5, "HSE06-D3(BJ)": -0.35, "ωB97M-V": -0.46, "spread": "0.31 eV (97%)"}, "loss_by_heat": {"equation": "C₁₁H₁₉O₂* + H* → Hthd", "doubts": ["Some of these results are doubtful; see the notes after them."], "note": "In r²SCAN+rVV10 its top is crossed far faster than this, and the rate is set by the escape of what leaves.", "reaction_energy_with_the_by_product_adsorbed_eV": {"r²SCAN+rVV10": 2.35, "rev-vdW-DF2": 2.04, "optB88-vdW": 2.09, "HSE06-D3(BJ)": 2.39, "ωB97M-V": 2.34, "spread": "0.35 eV (15%)"}, "reaction_energy_with_the_by_product_in_the_gas_eV": {"r²SCAN+rVV10": 3.46, "rev-vdW-DF2": 3.07, "optB88-vdW": 3.61, "HSE06-D3(BJ)": 3.58, "ωB97M-V": 3.58, "spread": "0.54 eV (16%)"}, "vibrations": "calculated", "log10_rate_per_molecule_per_second": {"r²SCAN+rVV10": [-21.0, -13.5, -8.4], "rev-vdW-DF2": [-16.4, -9.7, -5.3], "optB88-vdW": [-22.9, -14.9, -9.6], "HSE06-D3(BJ)": [-22.5, -14.6, -9.4], "ωB97M-V": [-22.5, -14.6, -9.4], "spread": [6.5, 5.2, 4.3]}, "notes_on_the_results": {"doubts": ["The layer is crowded, in that its weakest molecule gains up to 0.5 eV less than a lone one in r²SCAN+rVV10. Any one molecule's loss can relieve that, so a fast loss may only thin the layer."]}}, "loss_by_H₂O": {"equation": "C₁₁H₁₉O₂* + H₂O → Hthd + OH*", "doubts": ["Some of these results are doubtful; see the notes after them."], "reaction_energy_with_the_by_product_in_the_gas_eV": {"r²SCAN+rVV10": 0.34, "rev-vdW-DF2": 0.3, "optB88-vdW": 0.72, "HSE06-D3(BJ)": 0.48, "ωB97M-V": 0.57, "spread": "0.42 eV (124%)"}, "vibrations": "calculated", "log10_rate_per_molecule_per_second": {"r²SCAN+rVV10": [-7.2, -5.5, -4.4], "rev-vdW-DF2": [-7.6, -5.9, -4.7], "optB88-vdW": [-7.4, -5.8, -4.6], "HSE06-D3(BJ)": [-8.9, -7.0, -5.6], "ωB97M-V": [-9.5, -7.4, -6.0], "spread": [2.3, 1.9, 1.6]}, "notes_on_the_results": {"doubts": ["The layer is crowded, in that its weakest molecule gains up to 0.5 eV less than a lone one in r²SCAN+rVV10. Any one molecule's loss can relieve that, so a fast loss may only thin the layer."]}}, "notes_on_the_results": {"doubts": ["At 200 °C, with the inhibitor at 100 Pa and what it gives off at 0.1 Pa, this layer's free energy is up to 0.2 eV a cell above that of a layer of 1 molecule, by r²SCAN+rVV10 and a lone molecule's thermal terms. So it would fill only with more of the inhibitor, or less of that gas."]}}}, "precursor_on_a_full_layer": {"Cu(111)": {"cell": "1.48 nm², with 172 atoms in the slab and its layer, 2×2 k-points and a cutoff of 540 eV", "doubts": ["Some of these results are doubtful; see the notes after them."], "whole_molecule": {"held_by": "no bond or hydrogen bond, going by distances", "shortest_distances_Å": {"its H to the face's Cu": 2.25}, "height_of_its_Hf_above_the_undisturbed_layer's_highest_heavy_atom_Å": 0.6, "bader_charge_of_the_bound_molecule_e": -0.01, "binding_energy_eV": {"r²SCAN+rVV10": -1.02, "rev-vdW-DF2": -0.83, "optB88-vdW": -1.29, "spread": "0.46 eV (45%)"}, "vibrations": "estimated", "desorption": {"log10_prefactor_per_second_at_250_C": 19.1, "log10_rate_constant_per_second": {"r²SCAN+rVV10": [8.3, 10.3, 11.7], "rev-vdW-DF2": [10.6, 12.2, "at once"], "optB88-vdW": [5.0, 7.7, 9.5], "spread": [5.6, 4.5, null]}}}, "fastest_reaction_by_r²SCAN+rVV10_at_250_C": {"equation": "[C₁₁H₁₉O₂]* + Hf(NMe₂)₄ → NMe₂* + [C₁₁H₁₉O₂]Hf(NMe₂)₃*, where the inhibitor's group is in square brackets", "doubts": ["Some of these results are doubtful; see the notes after them."], "sort": "an attack at the O that anchors the inhibitor, with a ligand going to the face's Cu", "lengths_at_its_top_Å": {"Hf–N, parting": 3.06, "Hf–O, forming": 2.12}, "vibrations": "estimated", "log10_prefactor_per_second_at_250_C": 9.7, "notes_on_the_results": {"doubts": ["By r²SCAN+rVV10 at 250 °C its product mostly falls back, so its rate rests on the assumed further step, and would be higher if that is quicker.", "Its saddle wasn't followed down to the reactants and the products.", "Its product is a neutral HfC₁₇H₃₇N₃O₂ with no bond to the face or the layer, which could desorb. That wasn't calculated, so its rate isn't that of anything's staying, and leaves out any escape before that product falls back."]}}, "other_reactions": [{"equation": "Hf(NMe₂)₄ → C₈H₂₃HfN₄* + H*, by C–H scission", "doubts": ["Some of these results are doubtful; see the notes after them."], "notes_on_the_results": {"doubts": ["The search moved inhibitors by up to 2.1 Å across the face, and the energies include that. No barrier to those moves was calculated, so the layer may block more than this shows."]}}, {"equation": "Hf(NMe₂)₄ → Hf(NMe₂)₃* + NMe₂*", "doubts": ["Some of these results are doubtful; see the notes after them."], "notes_on_the_results": {"doubts": ["It rises to its products, with no saddle.", "At 250 °C its product mostly falls back.", "The search moved inhibitors by up to 2.0 Å across the face, and the energies include that. No barrier to those moves was calculated, so the layer may block more than this shows."]}}], "notes_on_the_results": {"doubts": ["The search moved inhibitors by up to 2.1 Å across the face, and the energies include that. No barrier to those moves was calculated, so the layer may block more than this shows."]}}, "SiO₂": {"note": "These take the layer as given, though r²SCAN+rVV10 doesn't show it to stay at 150 °C.", "cell": "1.45 nm², with 161 atoms in the slab and its layer, 1×1 k-points and a cutoff of 540 eV", "whole_molecule": {"held_by": "no bond or hydrogen bond, going by distances", "shortest_distances_Å": {"its Hf to an inhibitor's H": 3.3}, "height_of_its_Hf_above_the_undisturbed_layer's_highest_heavy_atom_Å": 0.3, "bader_charge_of_the_bound_molecule_e": 0.02, "binding_energy_eV": {"r²SCAN+rVV10": -0.9, "rev-vdW-DF2": -0.77, "optB88-vdW": -1.16, "HSE06-D3(BJ)": -0.9, "ωB97M-V": -1.02, "spread": "0.39 eV (43%)"}, "vibrations": "estimated", "desorption": {"log10_prefactor_per_second_at_250_C": 19.1, "log10_rate_constant_per_second": {"r²SCAN+rVV10": [9.7, 11.5, 12.7], "rev-vdW-DF2": [11.3, 12.8, "at once"], "optB88-vdW": [6.6, 9.0, 10.6], "HSE06-D3(BJ)": [9.7, 11.5, 12.7], "ωB97M-V": [8.3, 10.4, 11.8], "spread": [4.7, 3.8, null]}}}, "other_reactions": [{"equation": "[C₁₁H₁₉O₂]* + Hf(NMe₂)₄ → NMe₂* + [C₁₁H₁₉O₂]Hf(NMe₂)₃, where the inhibitor's group is in square brackets", "doubts": ["Its way in between the inhibitors wasn't followed all the way from the gas, and may have a higher point.", "Some of these results are doubtful; see the notes after them."], "r²SCAN+rVV10": {"reaction_energy_with_the_by_product_in_the_gas_eV": -0.97}, "notes_on_the_results": {"doubts": ["The surface without what leaves was built afresh from the undisturbed layer, which gave a lower form than the search's own. No path to that form was searched.", "The search met a form of the layer that lies 0.32 eV below the one that it was given, and its energies count from that."]}}], "notes_on_the_results": {"doubts": ["The search met a form of the layer that lies 0.32 eV below the one that it was given, and its energies count from that."]}}}, "precursor_on_a_layer_with_one_molecule_missing": {"Cu(111)": {"cell": "1.48 nm², with 140 atoms in the slab and its layer, 2×2 k-points and a cutoff of 540 eV", "not_searched": ["No further reaction was searched, since in the learned potential the precursor reacts freely with the face itself."], "whole_molecule": {"held_by": "bonding of its Hf to the face's Cu and bonding of its N to the face's Cu", "shortest_distances_Å": {"its N to the face's Cu": 2.11, "its Hf to the face's Cu": 2.81}, "height_of_its_Hf_above_the_undisturbed_layer's_highest_heavy_atom_Å": -2.5, "bader_charge_of_the_bound_molecule_e": 0.07, "binding_energy_eV": {"r²SCAN+rVV10": -1.92, "rev-vdW-DF2": -1.44, "optB88-vdW": -1.78, "spread": "0.48 eV (25%)"}, "vibrations": "estimated", "desorption": {"log10_prefactor_per_second_at_250_C": 23.3, "log10_rate_constant_per_second": {"r²SCAN+rVV10": [1.4, 5.6, 8.4], "rev-vdW-DF2": [7.1, 10.2, 12.3], "optB88-vdW": [3.1, 7.0, 9.6], "spread": [5.7, 4.6, 3.9]}}}, "fastest_reaction_by_r²SCAN+rVV10_at_250_C": {"equation": "Hf(NMe₂)₄ → C₈H₂₃HfN₄* + H*, by C–H scission", "doubts": ["Some of these results are doubtful; see the notes after them."], "sort": "scission of one of its C–H bonds", "lengths_at_its_top_Å": {"C–H, parting": 1.76}, "reaction_energy_eV": {"r²SCAN+rVV10": -1.65, "rev-vdW-DF2": -0.97, "optB88-vdW": -1.18, "spread": "0.68 eV (41%)"}, "vibrations": "estimated", "log10_prefactor_per_second_at_250_C": 13.2, "notes_on_the_results": {"doubts": ["By r²SCAN+rVV10 at 250 °C its H could return within a second, so its rate holds only if that H is carried off."]}}}, "SiO₂": {"note": "These take the layer as given, though r²SCAN+rVV10 doesn't show it to stay at 150 °C.", "cell": "1.45 nm², with 131 atoms in the slab and its layer, 1×1 k-points and a cutoff of 540 eV", "whole_molecule": {"held_by": "bonding of its Hf to the face's O", "shortest_distances_Å": {"its Hf to the face's O": 2.44}, "height_of_its_Hf_above_the_undisturbed_layer's_highest_heavy_atom_Å": -1.3, "bader_charge_of_the_bound_molecule_e": 0.02, "binding_energy_eV": {"r²SCAN+rVV10": -1.19, "rev-vdW-DF2": -0.96, "optB88-vdW": -1.43, "HSE06-D3(BJ)": -1.16, "ωB97M-V": -1.31, "spread": "0.47 eV (39%)"}, "vibrations": "estimated", "desorption": {"log10_prefactor_per_second_at_250_C": 21.2, "log10_rate_constant_per_second": {"r²SCAN+rVV10": [8.1, 10.7, 12.3], "rev-vdW-DF2": [10.9, 12.9, "at once"], "optB88-vdW": [5.2, 8.3, 10.4], "HSE06-D3(BJ)": [8.4, 10.9, 12.5], "ωB97M-V": [6.7, 9.5, 11.4], "spread": [5.7, 4.6, null]}}}, "fastest_reaction_by_r²SCAN+rVV10_at_250_C": {"doubts": ["Its top is a structure with a sum of its reacting bonds' lengths held where, in DFT's own scan along that, the force on its spring changed sign.", "Some of these results are doubtful; see the notes after them."], "sort": "exchange of its NMe₂ with the face's O–H", "lengths_at_its_top_Å": {"O–H, parting": 1.17, "H–N, forming": 1.33, "Hf–O, forming": 3.1}, "reaction_energy_with_the_by_product_in_the_gas_eV": {"r²SCAN+rVV10": -1.64, "rev-vdW-DF2": -1.45, "optB88-vdW": -1.82, "HSE06-D3(BJ)": -1.69, "ωB97M-V": -1.78, "spread": "0.37 eV (23%)"}, "desorption_barrier_of_the_by_product_eV": {"r²SCAN+rVV10": 1.94, "rev-vdW-DF2": 1.74, "optB88-vdW": 1.96, "HSE06-D3(BJ)": 1.83, "ωB97M-V": 2.11, "spread": "0.37 eV (19%)"}, "vibrations": "estimated", "log10_prefactor_per_second_at_250_C": 12.6, "notes_on_the_results": {"doubts": ["A constrained structure stands in for its transition state, so its rate is rough.", "Other bonds changed too, or an inhibitor was pushed up, and the energies include that."]}}, "other_reactions": [{"equation": "Hf(NMe₂)₄ → its products* (H–N formed)", "doubts": ["Some of these results are doubtful; see the notes after them."], "r²SCAN+rVV10": {"reaction_energy_eV": -2.42}, "notes_on_the_results": {"doubts": ["No barrier was found.", "At 250 °C its product mostly falls back.", "That nothing hinders its way from the gas is the learned potential's finding alone.", "Other bonds changed too, or an inhibitor was pushed up, and the energies include that."]}}]}}, "comparison": {"about": "These are calculated steps on ideal slabs, and no forecast of whether or where a film grows, even where the methods agree. A rule that we built on such steps called 22 of 50 published cases of selective deposition rightly (44%), where always saying “no selectivity” gets 25. What follows comes from the same states as the rates above. The precursor's uptake is how often an empty site gains it for at least a second. Where the bound molecule stays that long, every collision is assumed to count, less any that a calculated saddle before that state turns back. Otherwise it's the collisions times the chance of its likeliest reaction that leaves its central atom there. It has a range where a product can fall back or carry that atom off, or where the whole molecule, if it ignored its neighbours, would fill most sites but leaves within a second, as the further step that uses that state up takes a second or no time. Where r²SCAN+rVV10 has a by-product leave within that second, its calculated exit is the further step, and gives no range. By our own criterion the inhibitor stays where a lone molecule takes the layer's form within 100 s at 100 Pa, and then can't return to the gas within a second. A form that loses an H to a metal, or an acidic one to a bare metallic nitride's N or a metal's adsorbed O (whose hop to the metal is assumed), stays instead unless it's over 0.2 eV uphill in free energy, with that H adsorbed or gone as H₂ at 0.1 Pa, and always where we lack the H's energy. The layer is then taken to be complete, unless heat removes one of its molecules, or takes one over the top of a scission on a metal (other than a β hydrogen's), within a second, which may only thin it, and the precursor then has no rate. Nor has it where a form that wouldn't last crosses such a top, or loses one of two fragments other than H, sooner than it returns to the gas. Otherwise, where no form stays the surface is taken to be clean, though a few molecules may still break there, and where only another form does, whose layer wasn't calculated, the precursor has no rate. A layer is full by our own cut-off on what a further molecule gains, and a missing molecule's site is as it was before the inhibitor came. Further bonds, cross-links and reactions of a molecule's leftover ligands are left out, and only a few sorts of loss were searched. A form that has given off a by-product is assumed not to return, though on a hydroxylated oxide it might, by taking a neighbouring OH's proton.", "the_inhibitor's_fate": {"Cu(111)": {"note": "These leave out its decomposition, which has no calculated rate.", "r²SCAN+rVV10": ["stays unless it decomposes", "stays unless it decomposes", "stays unless it decomposes"], "rev-vdW-DF2": ["reacts too slowly to stay", "doesn't stay", "doesn't stay"], "optB88-vdW": ["stays unless it decomposes", "stays unless it decomposes", "stays unless it decomposes"]}, "SiO₂": {"r²SCAN+rVV10": ["reacts too slowly to stay", "stays but may not fill its layer", "stays but may not fill its layer"], "rev-vdW-DF2": ["reacts too slowly to stay", "reacts too slowly to stay", "reacts too slowly to stay"], "optB88-vdW": ["reacts too slowly to stay", "stays", "stays"], "HSE06-D3(BJ)": ["reacts too slowly to stay", "stays", "stays but may not fill its layer"], "ωB97M-V": ["reacts too slowly to stay", "stays", "stays"]}}, "at_250_C": {"the inhibitor": "By r²SCAN+rVV10, on Cu(111) the inhibitor stays unless it decomposes, and on SiO₂ it stays but may not fill its layer. On Cu(111) the layer's form lasts only if the H that it loses is carried off. On Cu(111) H₂O removes a better-held molecule of the layer in about 10^0 s (C₁₁H₁₉O₂* + H₂O → Hthd + OH*, +0.7 eV). What that leaves can differ from the calculated gap. On Cu(111) no rate is given for the layer's loss by heat. On SiO₂ the full layer's free energy is up to 0.3 eV a cell above that of 1 of its 2 molecules, with its by-product at 0.1 Pa, so it may not fill. By rev-vdW-DF2, on Cu(111) it doesn't stay. By rev-vdW-DF2, on SiO₂ it reacts too slowly to stay."}}}